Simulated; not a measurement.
{"step": "Mo(NH3)Cl* → MoCl* + NH3*", "face": "β-Mo₂N(001)", "about": "Part of a network of reactions for the thermal atomic layer deposition of Mo2N on itself. The slab was cut from the crystal at rev-vdW-DF2's lattice (a = 4.244, c = 7.987 Å), and is 10.3 Å thick, with its lowest 67% of atoms held and Mo and N outermost. In rev-vdW-DF2 it had the lowest surface energy of 12 endings with the film's own formula, of 8 low-index faces that aren't polar, each in its smallest cell. In rev-vdW-DF2's tests of this slab with Cl, CO and an adatom, a finer k-mesh than the energies' moved an energy of adsorption by up to 0.03 eV (1.3%), a wider cell (where the site was the same) by 0.01 eV (0.4%), and more held layers by 0.01 eV (0.6%), where the percentages are of those energies' mean size. In rev-vdW-DF2 3.5% of the bulk crystal's phonon modes are imaginary, down to 125i cm⁻¹, so it may distort, though this slab didn't. By that functional's static energies this ending would take up more N wherever the film is stable, so a lone fragment here binds to a face that would probably be partly covered. Vibrations are taken on a rigid slab, so by the reduced mass the stretch of a bond to one of its N, other than H's, can be a quarter or more too low. The film is taken to be this form of the crystal, though it may grow in another, or be amorphous.", "method": "Plane-wave PAW DFT in our DFT code. rev-vdW-DF2 made the structures and vibrations, from starts that learned potentials proposed, and r²SCAN+rVV10, optB88-vdW and RPBE are single points on those structures. optB88-vdW is close kin to rev-vdW-DF2, so their agreement shows little, and RPBE has no dispersion, so it binds large fragments too weakly. A star marks what is adsorbed. Each fragment is alone in its cell on a clean face, where a film that grows is crowded and rough. Energies are electronic, with no zero-point energy unless they say so. The slab is Mo72N36, with its lowest 72 atoms held, in a cell of 1.08 nm² by 27.5 Å, with a dipole correction. Its k-mesh is 2×2 shifted for structures and 3×3 shifted for energies, which are extrapolated from a Gaussian smearing of 0.2 eV. Each energy had a search for lower electronic states. rev-vdW-DF2's also tested for a magnet, and the other methods have spin only where it found one. Wavenumbers are with the slab held still, so by the reduced mass the stretch of a bond to one of its atoms is too low, by up to about half where that atom is much the lighter. Reactants and products are each at their lowest found, and apart, from runs that aren't among those timed here. Atoms count as bonded within 1.22 times the sum of their covalent radii plus 0.1 Å, and hollows of different stacking aren't told apart.", "search": "The learned potential PET-MAD began 18 scans and 40 guesses with the bonds half made, and refined the lowest, which it also tried at 24 other places. Another learned potential climbed from 32 copies of the lowest tops. DFT tried 1 of the lowest paths, and a lower one may exist. Moves between sites and conformers are taken to be faster than the step. One calculator jumped between all these structures, which is the likely cause of any warning on its trajectory's energy.", "known_errors": ["Against 15 barriers of small molecules on Ru, Rh, Ir and NiAl, derived from measurements (three are those of functionals that match molecular beams, one of them RPBE), the mean absolute error was 0.41 eV (46% of the mean size) in rev-vdW-DF2, 0.50 (55%) in r²SCAN+rVV10, 0.35 (39%) in optB88-vdW and 0.16 (18%) in RPBE. On average rev-vdW-DF2 put the 7 from the gas 0.56 eV (77%) too low, the 5 splittings on the surface 0.29 eV (31%) too low and the 3 recombinations 0.28 eV (22%) too high. In rev-vdW-DF2, 29 differences between them of over 0.2 eV (0.87 on average) were 58% off, and 86% had the right sign. So rev-vdW-DF2 missed our pass mark (0.2 eV and 25%, with differences under 50% off and 85% right in sign). RPBE met it. Trends between faces are barely tested. No measured case had a halogen, a precursor or a large ligand, or was on Mo or a silicide.", "In all 26 whole reactions that were checked against tabulated enthalpies (of metal halides, carbonyls and RuO₄), all four methods put the way from the gaseous precursor to the film too far uphill, by a mean 1.6 to 1.9 eV a molecule (47% to 57% of the mean size). Their spread doesn't show this error, and how it's shared among the steps is unknown.", "A random 162 steps were searched again on PET-MAD alone, about three times as hard and from another seed. In rev-vdW-DF2 its top was over 0.1 eV lower (about 14% of a typical barrier) in 24, and that much higher in 11. Only 10 of the lower ones were converged saddles that lead to the products, and those were at most 0.5 eV lower.", "As a test of the program alone, VASP made r²SCAN+rVV10 single points on the same structures for 1099 steps of smaller fragments without spin. Its barriers differed from our DFT code's by a mean 0.004 eV (0.6% of their mean size), and by at most 0.03."], "outcome": "The top is a saddle that was converged on DFT's forces, with a negative curvature along its mode. DFT relaxations from its two sides gave the structures before and after it. Those could stop at 0.05 eV/Å, so either may be a shelf and no true minimum.", "top_above_the_reactants_eV": {"rev-vdW-DF2": 0.83, "r²SCAN+rVV10": 0.87, "optB88-vdW": 0.85, "RPBE": 0.97, "range": "0.14 eV, 16% of their mean size (0.04 eV without RPBE)"}, "reaction_energy_eV": {"rev-vdW-DF2": -0.08, "r²SCAN+rVV10": -0.01, "optB88-vdW": -0.12, "RPBE": -0.19, "range": "0.18 eV, of values near zero (0.11 eV without RPBE)", "signs": "too near zero to tell"}, "rates": {"about": "By transition-state theory, at kT/h over the highest in free energy of the top and the two sides, with no tunnelling, diffusion or count of equivalent paths. Where two fragments meet, a constant is per site, and is to be multiplied by both coverages. The adsorbate's atoms vibrate harmonically on a rigid slab, with imaginary modes and those under 50 cm⁻¹ raised to that, which understates the entropy of what is loosely bound.", "°C": [200, 300, 400], "forward": {"rev-vdW-DF2_zero_point_change_to_the_top_eV": -0.06, "rev-vdW-DF2_prefactor_over_the_top_at_300_°C_per_s": "3.5e+12", "log10_rate_constant_per_s": {"rev-vdW-DF2": [4.3, 5.8, 6.8], "r²SCAN+rVV10": [3.8, 5.4, 6.5], "optB88-vdW": [4.0, 5.6, 6.6], "RPBE": [2.8, 4.5, 5.7], "range": [1.5, 1.3, 1.1], "range_without_RPBE": [0.5, 0.4, 0.3]}}, "backward": {"rev-vdW-DF2_zero_point_change_to_the_top_eV": -0.06, "rev-vdW-DF2_prefactor_over_the_top_at_300_°C_per_s": "1.7e+12", "log10_rate_constant_per_s": {"rev-vdW-DF2": [3.1, 4.7, 5.9], "r²SCAN+rVV10": [3.4, 5.0, 6.1], "optB88-vdW": [2.5, 4.2, 5.5], "RPBE": [0.5, 2.6, 4.0], "range": [2.9, 2.4, 2.1], "range_without_RPBE": [0.9, 0.8, 0.6]}}}, "in_rev-vdW-DF2": {"apart": {"Mo(NH3)Cl*": "Mo to 5 Mo; Cl to 1 Mo", "MoCl*": "Mo to 5 Mo", "NH3*": "N to 1 Mo"}, "along_the_path": {"before": {"eV_against_the_top_on_the_structures_mesh": -0.81, "parting_Mo1–N3_Å": 2.25, "bonded": "Mo to 5 Mo; Cl to 1 Mo"}, "top": {"eV_against_the_top_on_the_structures_mesh": 0.0, "parting_Mo1–N3_Å": 2.59, "bonded": "Mo to 5 Mo; Cl to 1 Mo; N to 1 Mo"}, "after": {"eV_against_the_top_on_the_structures_mesh": -0.2, "parting_Mo1–N3_Å": 3.11, "bonded": "Mo to 5 Mo; Cl to 1 Mo; N to 1 Mo"}}, "at_the_top": {"bonds_to_the_slab_Å": {"Mo1–Mo(s)": [2.49, 2.49, 2.6, 2.6, 3.17], "Cl2–Mo(s)": [2.56], "N3–Mo(s)": [2.5]}, "own_bonds_Å": {"Mo1–Cl2": 2.43, "Mo1–N3": 2.59, "N3–H4": 1.04, "N3–H5": 1.03, "N3–H6": 1.03}, "bader_charge_e": -0.23, "bader_charges_e": {"Mo1": 0.35, "Cl2": -0.6, "N3": -1.11, "H4": 0.36, "H5": 0.38, "H6": 0.38}, "work_function_eV": {"clean": 4.15, "with_it": 3.69}, "d_band_centre_of_the_bonded_atoms_when_clean_eV": -0.33, "largest_move_of_a_slab_atom_Å": 0.17, "wavenumbers_cm-1": "187i 73 90 103 110 126 133 161 198 280 385 505 1124 1543 1553 3092 3341 3426", "structure_Å": "Mo1 0.00 0.00 1.12; Cl2 1.49 1.48 2.35; N3 -1.65 -1.64 2.26; H4 -2.37 -2.32 1.94; H5 -0.98 -2.17 2.83; H6 -2.14 -0.95 2.85; Mo(s) 0.00 0.00 -2.05; Mo(s) -1.57 -1.55 -0.24; Mo(s) 1.58 1.57 -0.22; Mo(s) -1.49 1.48 -0.23; Mo(s) 1.45 -1.50 -0.23"}}, "doubts": ["Some of these results are doubtful; see the notes after them."], "notes_on_the_results": {"doubts": ["NH3* had the program's warning on its electronic state: density in vacuum."]}, "run_times": ["a search for a fragment's poses with the learned potential PET-MAD (114 atoms): 1,231 s on 16 vCPUs (Intel Xeon).", "a search for a step's saddles with the learned potential PET-MAD (114 atoms): 1,263 s on 16 vCPUs (Intel Xeon).", "rev-vdW-DF2 search for a saddle and its ends in our DFT code, with the learned potential PET-MAD choosing the steps, 2 runs (114 atoms): 836 to 1,052 s each on 16 vCPUs (AMD EPYC, Intel Xeon).", "rev-vdW-DF2 relaxation of a slab in our DFT code (108 atoms): 56 s on 16 vCPUs (AMD EPYC).", "rev-vdW-DF2 single point on a slab in our DFT code, with a search for lower electronic states, 3 runs (108 to 114 atoms): 31 to 1,487 s each on 16 vCPUs (AMD EPYC, Intel Xeon).", "r²SCAN+rVV10 single point on a slab in our DFT code, with a search for lower electronic states, 2 runs (108 to 114 atoms): 227 to 306 s each on 16 vCPUs (AMD EPYC).", "optB88-vdW single point on a slab in our DFT code, with a search for lower electronic states, 2 runs (108 to 114 atoms): 95 to 112 s each on 16 vCPUs (Intel Xeon).", "RPBE single point on a slab in our DFT code, with a search for lower electronic states, 2 runs (108 to 114 atoms): 76 to 122 s each on 16 vCPUs (AMD EPYC, Intel Xeon).", "searches for saddles and their ends with a learned potential, and not DFT (114 atoms): 28 s on one shared H100.", "rev-vdW-DF2 force constants of an adsorbate by finite differences in our DFT code (114 atoms): 1,544 s on 16 vCPUs (Intel Xeon)."]}